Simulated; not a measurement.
{"formula": "Li2CuSb", "space_group": "F-43m", "property": "lattice thermal conductivity", "of": {"temperature_K": 600}, "method": {"name": "the phonons' Boltzmann equation with three-phonon, four-phonon and isotope scattering, and wave-like tunnelling between branches, on forces from r²SCAN", "program": "The DFT code, phono3py 4.13 and FourPhonon 1.3, with our own scripts for the force constants", "known_error": "In our tests near 300 K, some in PBEsol, crystals that were too anharmonic for this method or had imaginary modes came out at 0.3 to 4 times the measured value."}, "notes": ["The crystal is taken as perfectly ordered, and any mixing of its elements on one kind of site, as in a solid solution, would usually lower the conductivity, and greatly if their masses differ widely.", "Wavevectors q are in the reciprocal axes of the conventional cell.", "The values leave out spin–orbit coupling.", "The remaining notes are on the crystal's structure and ground state.", "A real form can lie above another if it is made at high pressure or temperature. DFT can also misrank two forms, as r²SCAN puts rutile above anatase, and hcp Co above bcc.", "With spin–orbit coupling a gap in r²SCAN is usually too narrow, so it needn't be nearer the real one than the gap without."], "caution": "Some of these results are doubtful; see the notes after them.", "values": {"conductivity_W_per_m_K": null}, "structure": {"cell": {"a": 6.298}, "sites": [["Li", "4a", 0, 0, 0], ["Li", "4c", 0.25, 0.25, 0.25], ["Cu", "4b", 0.5, 0.5, 0.5], ["Sb", "4d", 0.75, 0.75, 0.75]], "relaxed_in": "r²SCAN", "starting_structure": "a calculated one from the Materials Project"}, "ground_state": {"method": "r²SCAN", "program": "dft", "energy_above_hull_meV_per_atom": 33, "magnetic_order": "none"}, "notes_on_the_results": {"notes": ["The conductivity isn't settled, since in displacements as large as thermal motion's at 600 K the cubic forces are 36.6% of the harmonic ones, and we trust force constants of the lattice at rest only up to 30%. The fitted force constants give no imaginary phonon.", "Its phonons' widths are on average 8.8% of their frequencies, where we trust this perturbation theory only up to 8%. Without four-phonon scattering, whose calculated rates are unsure once they are so high, the mean width would be 4.1%. The solution itself came to 1.73 W/(m K), as a mean over directions. That and the figures below may be far off, and count as no values. In our tests, crystals that were too anharmonic mostly came out at 0.4 to 0.9 times their measured conductivities, but CuI at 4 times. The force constants were fitted to the forces in 84 randomly displaced supercells, with Born charges found by perturbation theory with r²SCAN.", "The heat capacity is 2.58 MJ/(m³ K). In displacements as large as classical thermal motion's, the cubic forces are 37% of the harmonic ones. The strongest bonds set that figure, which says little of a loosely held atom. Over all the modes, most of which carry little heat, the phonons' widths are on average 8.8% of their frequencies, and would be 4.1% without four-phonon scattering. Four-phonon collisions make 37% of the scattering of those that carry the heat.", "Half of the heat is carried by phonons below 61 cm⁻¹, and nine tenths below 96, in a spectrum that reaches 407 and whose widest gap runs from 146 to 221. Half is carried by free paths of over 4.7 nm, in modes that hold 3.0% of the heat capacity. Half is carried by phonons that are faster than 2.3 km/s, and half by those that live longer than 2.2 ps. These medians follow whichever modes still carry the heat, so more scattering can raise them.", "By frequency, 24% of the heat is carried below 40 cm⁻¹, and from there, in steps of 20 cm⁻¹, the shares are 22, 33, 13 and 4%, with 4% above 120. By branch, counted from the lowest at each wavevector, the first 6 carry 38, 32, 26, 1, 1 and 1%, and the other 6 together 2%.", "These are the 8 modes with the largest shares of the heat on this mesh of 3,375 wavevectors, each with its number of equivalent wavevectors, its frequency, speed and lifetime, and their joint share: branch 3 at q = (2/15, 0, 0), ×6, 27 cm⁻¹, 3.7 km/s, 23 ps, 4.5%; branch 3 at q = (1/15, 1/15, 1/15), ×8, 31 cm⁻¹, 5.0 km/s, 7.0 ps, 3.4%; branch 1 at q = (1/5, 1/15, 1/15), ×24, 28 cm⁻¹, 3.0 km/s, 7.3 ps, 2.8%; branch 3 at q = (1/5, 1/15, 1/15), ×24, 52 cm⁻¹, 4.2 km/s, 2.9 ps, 2.1%; branch 1 at q = (4/15, 2/15, 0), ×24, 33 cm⁻¹, 3.3 km/s, 5.0 ps, 2.0%; branch 1 at q = (1/3, 1/5, 1/15), ×48, 39 cm⁻¹, 2.8 km/s, 2.9 ps, 1.6%; branch 1 at q = (7/15, 1/5, 1/15), ×48, 57 cm⁻¹, 2.9 km/s, 2.7 ps, 1.5%; branch 2 at q = (1/3, 1/5, 1/15), ×48, 61 cm⁻¹, 2.6 km/s, 3.2 ps, 1.5%. The modes nearest Γ also stand for the longer waves that the mesh misses, so their shares, and those of the lowest frequencies, depend on the mesh. The four-phonon rates are sampled at random, so the lifetime and share of a mode that is scattered mostly that way can be far off.", "It would be 67% higher without four-phonon scattering, the same with one isotope of each element, and 1% higher by relaxation times. Tunnelling between modes gives 17% of it, or 0.30 W/(m K), which is left out of the shares of the heat above. Our own correction for the longest sound waves, which phono3py's mesh samples poorly, gives 5% of the conductivity. In grains of 100 nm, whose walls scatter every phonon, it is 1.59 W/(m K), or 92% as much. That includes 0.30 W/(m K) of tunnelling, which was calculated again with the walls' scattering added to the modes' widths. Of the heat in those grains, tunnelling aside, half is carried below 64 cm⁻¹ and nine tenths below 98, and the lowest three branches carry 94%. Tunnelling isn't calculated again for the mean values without four-phonon scattering and with one isotope of each element, but is held at 0.30 W/(m K).", "By the fitted force constants, the lowest optical mode at Γ is 126 cm⁻¹, with 66% of its kinetic energy on Cu and 32% on Sb; and the lowest mode of the waves that double the cell, at X, is 50 cm⁻¹, moving the atoms mostly across the wavevector, with 46% of its kinetic energy on Sb and 45% on Cu. A mode can be low because its atoms are heavy, so these shares needn't show which atom is held most loosely.", "At 600 K its phonons are strongly damped. Heat then also shifts their frequencies, which is left out, and can change the value by a third or more.", "A separate calculation of its harmonic spectrum, by frozen waves, found no imaginary mode at its own wavevectors.", "The remaining notes are on the crystal's structure and ground state.", "Another structure of this formula, one built by analogy with a form of Li₂CuAs, in space group P6_3/mmc, lies 7 meV per atom below the crystal.", "Without spin–orbit coupling, a narrow gap in r²SCAN of a compound of Sb, Te, Hg or Tl can be too wide as well as too narrow."]}, "run_times": {"this_property": ["Drawing of randomly displaced supercells: 1 s on 4 vCPUs (Intel Xeon).", "r²SCAN single point, 81 runs: from 10 s (16 atoms, 24 k-points) to 57 s (32 atoms, 24 k-points) on 4 vCPUs, summing to 26 min.", "r²SCAN single point, 7 runs (32 atoms, 18 k-points): 8 to 18 s each on 16 vCPUs (AMD EPYC), summing to 88 s.", "r²SCAN DFPT permittivity and Born charges with their ground state (4 atoms, 7×7×7 k-mesh, 10×10×10 k-mesh for the density and further k-points of its own for the field's response): 54 s on 4 vCPUs (AMD EPYC).", "phono3py and FourPhonon, phonon Boltzmann transport with three-phonon scattering and randomly sampled four-phonon processes, after a fit of force constants to given forces (4 atoms, 3,375 three-phonon q-points): 94 s on 16 vCPUs (AMD EPYC).", "Together these used 2.6 vCPU-hours."]}}